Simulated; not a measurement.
{"formula": "SrB2Se4", "space_group": "Cc", "property": "piezoelectric response", "method": {"name": "r²SCAN, from the Berry phases and stresses of strained cells, the Born charges and the vibrations at Γ, at 0 K", "program": "dft", "known_error": "In our tests of r²SCAN on three crystals like wurtzite, d₃₃ was 2 to 20% from the measured one, and a soft crystal's coefficients, or those whose electrons' and atoms' parts largely cancel, can be much further off."}, "notes": ["The coefficients are the independent ones of one domain, in Voigt's notation, with x along a and y in the plane of a and b. e is for a held strain, and d for a free crystal. Both change sign in the inverted crystal.", "The remaining notes are on the crystal's structure and ground state.", "The gap in r²SCAN is typically 20 to 30% too narrow, by our tests."], "caution": "The crystal's structure or ground state is in some doubt; see the notes after the results.", "values": {"largest_longitudinal_e_C_per_m2": 0.8, "largest_longitudinal_d_pC_per_N": 14.0, "largest_shear_d_pC_per_N": 32.3, "size_of_hydrostatic_d_pC_per_N": 8.2, "largest_longitudinal_g_mV_m_per_N": 156, "largest_thickness_coupling_k2_percent": 6.7, "largest_shear_thickness_coupling_k2_percent": 11.0, "largest_clamped_film_e31f_C_per_m2": 0.48, "largest_harvesting_figure_GPa": 2.3, "e_C_per_m2": {"e11": -0.16, "e12": -0.24, "e13": -0.41, "e15": 0.32, "e24": -0.02, "e26": -0.41, "e31": 0.24, "e32": -0.08, "e33": 0.55, "e35": -0.09}, "d_pC_per_N": {"d11": -0.3, "d12": -4.1, "d13": -0.3, "d15": 16.2, "d24": -2.9, "d26": -32.1, "d31": 6.6, "d32": -10.2, "d33": 10.3, "d35": 4.8}, "elastic_constants_GPa": {"C11": 43.5, "C12": 23.2, "C13": 20.0, "C22": 45.7, "C23": 23.9, "C33": 72.5, "C44": 25.2, "C55": 18.6, "C66": 13.0, "C15": -3.0, "C25": -2.1, "C35": -17.6, "C46": -1.6}}, "structure": {"cell": {"a": 6.882, "b": 16.039, "c": 6.402, "beta": 110.77}, "sites": [["Sr", "4a", 0, 0.1579, 0], ["B", "4a", 0.0813, 0.4809, 0.8848], ["B", "4a", 0.3051, 0.1376, 0.5591], ["Se", "4a", 0.0969, 0.2232, 0.4978], ["Se", "4a", 0.2732, 0.4929, 0.7064], ["Se", "4a", 0.3168, 0.0556, 0.7849], ["Se", "4a", 0.4714, 0.1403, 0.3676]], "relaxed_in": "r²SCAN", "starting_structure": "a calculated one from the Open Quantum Materials Database"}, "ground_state": {"method": "r²SCAN", "program": "dft", "energy_above_hull_meV_per_atom": 35, "magnetic_order": "none"}, "notes_on_the_results": {"notes": ["The longitudinal e is largest in size along (x, y, z) = (−0.58, 0.00, 0.81), at +0.80 C/m². Of that, +0.24 comes from the electrons with the atoms held, and +0.56 from the atoms' shifts, to which the vibration at 60 cm⁻¹ (68% Se and 30% Sr, by kinetic energy) gives +0.45.", "A plate's most nearly longitudinal thickness vibration has a coupling k² of up to 6.7%, with the plate's normal along (x, y, z) = (−0.72, 0.00, 0.69). Along it, the static permittivity with the cell held is 12.1, and the stiffness against stretching is 77 GPa. A shear thickness vibration's k² is up to 11.0%, with the normal along b. Its motion is along (x, y, z) = (0.99, 0.00, 0.13), with an e of 0.41 C/m² in size and a stiffness at zero field of 12.8 GPa. The static permittivity along that normal is 12.1.", "In a film that its substrate holds in the plane, the transverse coefficient e₃₁,f, which is the charge on its faces for a stretch in the plane, is up to 0.48 C/m² in size, with the film's normal along (x, y, z) = (0.45, 0.83, 0.34). With that normal, e₃₁,f is +0.48 C/m² for a stretch along (x, y, z) = (0.75, −0.55, 0.36), against −0.01 for one across that. Of the +0.48, −0.29 comes from the electrons with the atoms held, and +0.77 from the atoms' shifts. The harvesting figure e₃₁,f²/ε is up to 2.3 GPa, with the normal along (x, y, z) = (0.43, 0.82, 0.38), where the film's relative permittivity is 11.6.", "In size, the largest longitudinal d is 14.0 pC/N, along (x, y, z) = (0.58, 0.81, 0.00). The largest voltage coefficient g of a plate with electrodes on its faces, which is d over the free crystal's permittivity, both along its normal, is 156 mV m/N, along (x, y, z) = (0.60, 0.00, 0.80). The largest shear coefficient of any cut is 32.3 pC/N in size, with the field along b, and the shear in a plane that contains the field. The hydrostatic coefficient, which is the polarisation that an equal pressure on all sides gives, is 8.2 pC/N in size.", "The remaining notes are on the crystal's structure and ground state.", "Another structure of this formula, one from our own calculations in space group Cccm, lies 26 meV per atom below the crystal."]}, "run_times": {"this_property": ["r²SCAN DFPT Γ-point phonons, permittivity and Born charges with their ground state (14 atoms, 48 k-points, further k-points of its own for the field's response): 2.2 min on 16 vCPUs (Intel Xeon).", "r²SCAN single point with Berry-phase polarisation, 9 runs (14 atoms, 4×4×4 k-mesh): 30 to 67 s each on 4 vCPUs (Intel Xeon), summing to 5.6 min.", "Together these used 58 vCPU-minutes."]}}